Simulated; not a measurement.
{"material": "amorphous SiO₂/largely crystalline HfO₂ with an oxide layer of 50% Ta and 50% Zr, at 10.9×10¹⁴ cations/cm²", "family": "thinner and thicker dipole layers between amorphous silica and largely crystalline hafnia", "design": {"dopant": "Ta", "codopant": "Zr", "share": 50, "cations": 12}, "added_cations_1e14_per_cm2": {"Ta": 5.44, "Zr": 5.44}, "method": "Learned potentials made this structure. NEP89 quenched the two films, and PET-MAD relaxed them, and then, with every mass set to 25 u, melted the middle of the stack at 5000 K, held it at 3200 K for 4.5 ps, cooled it to 1400 K in 9 ps and then to 100 K, and relaxed it. r²SCAN at 500 eV (PAW, Γ point, dipole correction) then relaxed it for up to 12 steps, towards 0.12 eV/Å. Atoms tagged 0 stayed where the potentials put them, and those tagged 2 moved as one body. The undoped stacks' and crystalline oxides' values were calculated beforehand in the DFT code, with the same PAW files. A threshold shift is the vacuum step of a blank, which is the same stack with a layer of HfO₂, less this stack's. The blank's layer has as many cations as this one. What HSE06 adds to the blank is taken from a blank with eight. No cell was tested for whether bonds still join the silica to the hafnia.", "check_against_measurements": "At this dose the method failed its check. With La, Al and Y, mean shifts from the blank were 0.37 V off, where predicting no shift gives 0.29, though the three came out in the measured order. From the stack with no layer, which wasn't the check's zero, they were 0.20 V off. The measured values were interpolated or scaled from other doses, and the other elements and quantities are unchecked at this one. Measured with Ta alone, in other stacks: about +0.1 V from a cap of unknown dose (Sato et al., VLSI Symposium 2008). No measured shift was compared for Zr.", "limits": "There is no silicon channel, gate metal or fixed charge, and the layer was put at the interface by hand. The potentials have no explicit long-range electrostatics. PET-MAD's energies favour large dipoles more than r²SCAN's do, so it probably exaggerates differences between layers. The slab's free faces can set its gap. The melt's height is fixed by an assumed volume for each oxide, which the added thickness mostly repeats.", "note": "This is one small glass. Its step scatters from glass to glass by 0.6 to 1.2 V, depending on the layer, so only the mean of many is a prediction. A state's shares are as the DFT code divides it among the atoms, and another division would give other shares.", "zero_of_the_shifts": "The blank only adds HfO₂ to HfO₂, which should shift nothing, yet its vacuum step lies 0.41 ± 0.05 V from that of the stack with no layer, for an unknown cause. So the zero of these shifts is unsure by about that much, and those from the blank were mostly more negative than the measured ones. This layer's mean shift is negative from the blank and positive from the stack with no layer, so the calculation doesn't show which way it moves a threshold.", "threshold_shift_of_all_cells_V": {"mean": -0.177, "standard_error": 0.065, "cells": 128, "mean_from_the_stack_with_no_layer": 0.232}, "r2SCAN": {"vacuum_step_hafnia_less_silica_eV": 0.281, "slab_gap_eV": 3.124, "highest_filled_state_shares": {"O": 0.95, "Si": 0.0, "Hf": 0.05, "Ta": 0.0, "Zr": 0.0}, "lowest_empty_state_shares": {"O": 0.32, "Si": 0.01, "Hf": 0.01, "Ta": 0.52, "Zr": 0.13}, "threshold_shift_V": -1.998, "largest_force_left_eV_per_angstrom": 0.094, "dopants": {"Ta": {"effective_coordination_number": 4.62, "oxygen_bond_angstrom": 1.915, "share_of_its_oxygens_on_Si": 0.11, "share_of_its_oxygens_on_Hf": 0.63}, "Zr": {"effective_coordination_number": 4.82, "oxygen_bond_angstrom": 2.052, "share_of_its_oxygens_on_Si": 0.46, "share_of_its_oxygens_on_Hf": 0.27}}, "Si_O_Si_bridges": 41, "oxygens_on_one_Si": 14, "O_O_bonds": 0}, "structure_from_the_learned_potentials": {"cell_angstrom": [10.5, 10.5, 31.0], "elements": "O O Si O O O O O O Si Si Si Si O O Si O Si O O O Si Si O O Si O O Si O O O O Si O Si Si O O Si O O O O O O O O Si O O O Si O O O O Si Si Si Si O Si Si O O O O O Si O O Hf O O Hf O Hf Hf O O O Hf Hf O O Hf O Hf O Hf O O O Hf O Hf O O O O O Hf O O O O O O O O O O O O O O O O Hf O O Hf Hf O O O Hf O O Hf Hf O O O Hf O O Hf Hf O Hf Hf Hf Ta Ta Zr O O O O O Ta O O Zr O Zr O O O O O O O O O O O Zr O Ta O Zr Ta O O Ta O O O Zr O", "tags": "110010010100100011101110111010101001111001101001011001010110000100111010212121212121211122222212111112212222111211112111111211222211222212212122111111111111111111111111111111111111111", "positions_angstrom": [[4.969, 1.132, 16.061], [4.26, 8.402, 9.919], [0.344, 5.976, 6.22], [9.718, 9.804, 5.409], [4.353, 2.732, 10.463], [4.152, 6.838, 7.907], [7.251, 0.693, 5.293], [8.408, 4.581, 11.117], [0.529, 8.757, 7.527], [6.741, 10.298, 11.386], [0.458, 9.596, 8.899], [3.5, 6.407, 6.48], [1.833, 5.722, 12.083], [6.832, 5.11, 6.77], [0.654, 3.058, 7.952], [5.507, 4.121, 6.639], [6.557, 10.383, 9.789], [9.719, 9.639, 11.425], [5.8, 4.957, 10.361], [6.113, 8.684, 7.913], [1.803, 2.244, 10.231], [5.57, 3.463, 9.718], [7.274, 5.578, 10.498], [4.323, 5.068, 6.023], [9.595, 8.42, 12.507], [2.809, 8.33, 10.666], [7.142, 0.368, 17.809], [5.189, 3.599, 8.147], [0.55, 2.098, 9.247], [5.562, 2.706, 5.767], [2.327, 5.984, 13.619], [8.28, 10.356, 7.496], [8.48, 0.323, 14.16], [6.818, 10.139, 8.18], [4.544, 0.043, 5.377], [2.928, 2.833, 11.226], [4.382, 10.11, 15.734], [6.091, 8.986, 12.039], [9.725, 9.178, 9.864], [5.759, 1.071, 5.93], [3.595, 9.379, 7.527], [5.098, 6.813, 13.23], [7.005, 2.699, 10.06], [9.48, 6.137, 7.15], [3.04, 1.867, 12.56], [8.721, 3.647, 7.5], [3.735, 7.748, 5.518], [1.765, 9.103, 9.725], [0.486, 8.895, 5.893], [9.659, 2.41, 10.029], [7.837, 5.903, 9.034], [1.92, 6.02, 6.698], [4.563, 8.34, 8.331], [8.534, 2.396, 12.389], [1.916, 9.595, 5.448], [2.506, 4.328, 11.603], [0.292, 7.362, 5.324], [6.393, 7.598, 12.792], [7.681, 1.51, 13.431], [8.717, 0.44, 6.025], [3.476, 9.358, 5.899], [0.119, 4.393, 5.741], [10.071, 3.192, 6.736], [8.411, 2.959, 10.884], [9.642, 1.796, 6.023], [0.574, 0.648, 8.523], [2.325, 6.825, 11.001], [2.92, 9.104, 12.069], [6.869, 2.459, 14.492], [8.234, 5.179, 7.637], [8.326, 10.43, 11.543], [5.866, 0.78, 7.526], [6.625, 5.926, 24.18], [4.952, 7.316, 20.707], [4.876, 7.04, 23.889], [6.731, 6.604, 20.078], [6.624, 4.554, 25.652], [3.375, 2.144, 16.944], [1.377, 3.263, 25.28], [9.091, 8.217, 19.056], [3.127, 4.554, 25.651], [6.619, 0.203, 22.09], [8.376, 8.513, 25.276], [4.792, 2.132, 13.993], [1.378, 9.768, 23.694], [6.772, 3.356, 17.147], [8.522, 4.458, 21.598], [10.276, 3.224, 21.742], [3.125, 5.926, 24.178], [3.125, 9.804, 25.652], [10.126, 0.68, 24.176], [10.126, 4.556, 25.653], [3.126, 2.113, 25.707], [6.626, 7.363, 25.705], [1.372, 9.732, 21.563], [1.377, 4.518, 23.696], [10.213, 7.0, 20.3], [10.122, 5.776, 22.033], [6.866, 5.608, 21.871], [2.885, 3.033, 20.997], [7.106, 8.37, 21.105], [8.374, 4.518, 23.698], [8.376, 3.262, 25.28], [1.409, 2.254, 16.612], [10.126, 2.115, 25.704], [3.125, 7.362, 25.703], [4.876, 1.791, 23.89], [10.126, 7.366, 25.704], [3.08, 5.819, 16.049], [10.12, 8.5, 21.63], [9.354, 3.442, 15.949], [8.374, 9.768, 23.692], [0.964, 0.372, 19.9], [8.07, 2.855, 20.454], [1.516, 8.408, 19.787], [2.992, 0.613, 21.991], [8.375, 7.042, 23.889], [3.044, 8.538, 21.85], [4.951, 3.899, 13.143], [10.02, 1.848, 20.286], [9.214, 2.285, 18.269], [8.64, 5.726, 19.942], [7.122, 2.16, 18.717], [6.625, 0.677, 24.18], [0.757, 3.243, 19.317], [1.317, 5.799, 20.065], [10.125, 9.806, 25.646], [1.377, 8.513, 25.276], [4.875, 9.764, 23.695], [1.377, 1.794, 23.889], [8.386, 9.789, 21.63], [1.5, 4.336, 21.509], [4.877, 4.516, 23.695], [6.627, 2.113, 25.706], [6.626, 9.804, 25.651], [4.876, 8.51, 25.279], [0.463, 5.14, 17.167], [8.376, 1.794, 23.889], [3.125, 0.677, 24.181], [2.989, 7.018, 20.525], [1.375, 7.043, 23.888], [5.139, 9.162, 21.66], [10.125, 5.928, 24.181], [4.877, 3.262, 25.278], [0.166, 3.307, 17.52], [7.73, 4.181, 15.692], [1.204, 6.518, 15.965], [7.997, 5.937, 16.384], [0.845, 9.795, 14.486], [3.62, 3.806, 17.953], [2.951, 1.158, 18.678], [7.338, 6.766, 11.632], [8.646, 9.74, 18.075], [10.135, 7.014, 14.652], [10.104, 0.554, 22.049], [4.175, 5.335, 14.274], [0.23, 5.613, 12.127], [1.613, 9.746, 18.148], [5.542, 5.874, 15.94], [5.396, 2.212, 19.748], [3.087, 10.06, 16.71], [3.751, 3.276, 15.239], [10.287, 10.362, 17.476], [1.177, 8.068, 17.054], [5.792, 5.281, 18.879], [3.856, 0.054, 14.224], [7.477, 7.706, 14.024], [6.32, 0.988, 12.505], [0.448, 0.092, 11.819], [9.122, 6.26, 13.052], [8.009, 4.898, 13.909], [6.809, 7.501, 16.283], [5.405, 8.856, 15.77], [9.515, 9.126, 14.544], [4.406, 5.459, 17.633], [3.504, 6.751, 18.533], [8.37, 8.768, 16.301], [3.78, 1.483, 20.342], [2.931, 5.72, 22.046], [6.595, 7.694, 18.06], [4.569, 10.175, 20.15], [2.059, 10.496, 13.07], [8.624, 0.265, 19.845]]}, "structure_after_r2SCAN": {"cell_angstrom": [10.5, 10.5, 31.0], "elements": "O O Si O O O O O O Si Si Si Si O O Si O Si O O O Si Si O O Si O O Si O O O O Si O Si Si O O Si O O O O O O O O Si O O O Si O O O O Si Si Si Si O Si Si O O O O O Si O O Hf O O Hf O Hf Hf O O O Hf Hf O O Hf O Hf O Hf O O O Hf O Hf O O O O O Hf O O O O O O O O O O O O O O O O Hf O O Hf Hf O O O Hf O O Hf Hf O O O Hf O O Hf Hf O Hf Hf Hf Ta Ta Zr O O O O O Ta O O Zr O Zr O O O O O O O O O O O Zr O Ta O Zr Ta O O Ta O O O Zr O", "tags": "110010010100100011101110111010101001111001101001011001010110000100111010212121212121211122222212111112212222111211112111111211222211222212212122111111111111111111111111111111111111111", "positions_angstrom": [[5.059, 1.134, 15.969], [4.267, 8.417, 9.913], [0.344, 5.976, 6.22], [9.718, 9.804, 5.409], [4.402, 2.696, 10.44], [4.152, 6.838, 7.907], [7.251, 0.693, 5.293], [8.435, 4.597, 11.079], [0.529, 8.757, 7.527], [6.781, 10.321, 11.368], [0.458, 9.596, 8.899], [3.5, 6.407, 6.48], [1.862, 5.702, 12.005], [6.832, 5.11, 6.77], [0.654, 3.058, 7.952], [5.507, 4.121, 6.639], [6.568, 10.398, 9.776], [9.747, 9.657, 11.405], [5.822, 4.955, 10.352], [6.113, 8.684, 7.913], [1.859, 2.209, 10.18], [5.603, 3.461, 9.712], [7.29, 5.589, 10.486], [4.323, 5.068, 6.023], [9.631, 8.453, 12.49], [2.811, 8.327, 10.652], [7.213, 0.378, 17.713], [5.189, 3.599, 8.147], [0.575, 2.094, 9.242], [5.562, 2.706, 5.767], [2.379, 5.948, 13.53], [8.28, 10.356, 7.496], [8.535, 0.336, 14.115], [6.818, 10.139, 8.18], [4.544, 0.043, 5.377], [2.968, 2.822, 11.177], [4.456, 10.12, 15.646], [6.134, 9.011, 12.017], [9.73, 9.161, 9.851], [5.759, 1.071, 5.93], [3.595, 9.379, 7.527], [5.142, 6.811, 13.154], [7.044, 2.707, 10.03], [9.48, 6.137, 7.15], [3.065, 1.886, 12.52], [8.721, 3.647, 7.5], [3.735, 7.748, 5.518], [1.778, 9.107, 9.705], [0.486, 8.895, 5.893], [9.698, 2.428, 10.024], [7.837, 5.921, 9.017], [1.92, 6.02, 6.698], [4.563, 8.34, 8.331], [8.586, 2.416, 12.362], [1.916, 9.595, 5.448], [2.53, 4.321, 11.49], [0.292, 7.362, 5.324], [6.435, 7.616, 12.755], [7.734, 1.531, 13.406], [8.717, 0.44, 6.025], [3.476, 9.358, 5.899], [0.119, 4.393, 5.741], [10.071, 3.192, 6.736], [8.446, 2.977, 10.864], [9.642, 1.796, 6.023], [0.574, 0.648, 8.523], [2.339, 6.809, 10.922], [2.909, 9.064, 12.071], [6.925, 2.495, 14.44], [8.234, 5.179, 7.637], [8.364, 10.466, 11.5], [5.866, 0.78, 7.526], [6.75, 5.958, 24.076], [5.066, 7.359, 20.579], [5.001, 7.072, 23.785], [6.842, 6.616, 20.002], [6.748, 4.585, 25.548], [3.456, 2.143, 16.872], [1.502, 3.295, 25.176], [9.178, 8.239, 18.965], [3.251, 4.586, 25.546], [6.743, 0.227, 21.98], [8.501, 8.545, 25.172], [4.85, 2.143, 13.923], [1.503, 9.8, 23.589], [6.862, 3.375, 17.076], [8.645, 4.477, 21.506], [10.402, 3.259, 21.622], [3.249, 5.958, 24.073], [3.25, 9.835, 25.548], [10.251, 0.712, 24.072], [10.25, 4.588, 25.548], [3.251, 2.145, 25.602], [6.751, 7.395, 25.6], [1.484, 9.756, 21.461], [1.502, 4.549, 23.592], [10.324, 7.009, 20.203], [10.235, 5.81, 21.927], [6.977, 5.622, 21.762], [2.997, 3.07, 20.887], [7.233, 8.38, 21.016], [8.499, 4.55, 23.593], [8.501, 3.294, 25.175], [1.506, 2.241, 16.481], [10.251, 2.147, 25.6], [3.25, 7.394, 25.598], [5.001, 1.823, 23.785], [10.251, 7.398, 25.6], [3.162, 5.836, 15.955], [10.244, 8.527, 21.512], [9.431, 3.476, 15.826], [8.499, 9.799, 23.588], [1.04, 0.373, 19.772], [8.193, 2.875, 20.356], [1.644, 8.43, 19.681], [3.098, 0.646, 21.873], [8.5, 7.074, 23.784], [3.159, 8.565, 21.747], [4.987, 3.892, 13.039], [10.131, 1.878, 20.184], [9.311, 2.287, 18.144], [8.754, 5.736, 19.841], [7.232, 2.159, 18.64], [6.75, 0.709, 24.075], [0.875, 3.231, 19.177], [1.428, 5.818, 19.966], [10.25, 9.838, 25.541], [1.502, 8.545, 25.172], [5.0, 9.796, 23.591], [1.502, 1.826, 23.785], [8.502, 9.807, 21.536], [1.628, 4.376, 21.424], [5.002, 4.547, 23.59], [6.751, 2.145, 25.601], [6.751, 9.836, 25.547], [5.001, 8.542, 25.174], [0.541, 5.139, 17.08], [8.5, 1.826, 23.784], [3.25, 0.709, 24.076], [3.111, 7.047, 20.43], [1.5, 7.075, 23.783], [5.263, 9.186, 21.567], [10.25, 5.96, 24.076], [5.002, 3.294, 25.174], [0.266, 3.296, 17.401], [7.799, 4.216, 15.631], [1.282, 6.516, 15.889], [8.084, 5.965, 16.328], [0.901, 9.865, 14.455], [3.702, 3.802, 17.875], [3.057, 1.178, 18.602], [7.376, 6.795, 11.588], [8.725, 9.766, 18.0], [10.208, 7.054, 14.585], [10.218, 0.586, 21.933], [4.232, 5.326, 14.199], [0.259, 5.597, 12.061], [1.69, 9.758, 18.057], [5.628, 5.86, 15.847], [5.511, 2.251, 19.652], [3.167, 10.083, 16.625], [3.846, 3.299, 15.177], [10.357, 10.352, 17.339], [1.244, 8.079, 16.952], [5.891, 5.303, 18.78], [3.913, 0.076, 14.142], [7.523, 7.712, 13.974], [6.37, 1.016, 12.475], [0.484, 0.114, 11.756], [9.177, 6.288, 13.012], [8.037, 4.943, 13.837], [6.871, 7.51, 16.203], [5.459, 8.851, 15.659], [9.592, 9.149, 14.544], [4.498, 5.449, 17.55], [3.589, 6.744, 18.425], [8.417, 8.775, 16.228], [3.899, 1.514, 20.254], [3.062, 5.748, 21.938], [6.66, 7.729, 17.971], [4.703, 10.211, 20.061], [2.096, 10.523, 13.03], [8.712, 0.301, 19.74]]}, "run_times": ["melt and quench of 2 cells with the learned potential PET-MAD, 64 runs (183 atoms): 2,191 to 5,471 s each on 4 vCPUs (AMD EPYC, Intel Xeon).", "r²SCAN relaxation, 128 runs (183 atoms): 156 to 1,100 s each on 16 vCPUs (AMD EPYC, Intel Xeon).", "HSE06 single point, 4 runs (183 atoms): 549 to 808 s each on 16 vCPUs (AMD EPYC)."]}